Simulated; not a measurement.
{"formula": "TiPdSi", "space_group": "Pnma", "property": "band gap", "method": {"name": "HSE06, without phonons or spin–orbit coupling", "program": "dft", "known_error": "In our tests HSE06 closed several narrow gaps, of up to 0.3 eV, and an optical one of 0.75 eV. A zero can also be false where the real crystal has a lower symmetry."}, "values": {"band_gap_eV": 0.0}, "structure": {"cell": {"a": 6.336, "b": 3.767, "c": 7.388}, "sites": [["Ti", "4c", 0.0293, 0.25, 0.1764], ["Pd", "4c", 0.1453, 0.25, 0.5623], ["Si", "4c", 0.2549, 0.25, 0.8741]], "relaxed_in": "r²SCAN", "starting_structure": "a calculated one from the Materials Project"}, "ground_state": {"method": "r²SCAN", "program": "dft", "energy_above_hull_meV_per_atom": 0, "band_gap_eV": 0.0, "magnetic_order": "none"}, "notes_on_the_results": {"notes": ["The valence and conduction bands overlap, by at least 0.20 eV."]}, "run_times": {"this_property": ["HSE06 single point with band energies (12 atoms, 108 k-points, bands at 10 k-points): 4.1 min on 16 vCPUs (Intel Xeon)."]}}